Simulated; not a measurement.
{"series": "Guests making the same hops into vacancies of amorphous MoN, in which only the guest changes", "guest": "La", "host": "amorphous MoN", "what": "One La atom on a site of Mo, hopping into a vacancy of that site's element beside it. A real glass needn't diffuse by vacancies, which can close up, above all when it's warm.", "method": "Plane-wave PAW DFT in our DFT code, in neutral cells at the host's own lattice, with a Gaussian smearing of 0.1 eV and no vibrational terms. r²SCAN relaxed the atoms to about 0.025 eV/Å, and ran climbing-image elastic bands to 0.06, at the one k-point (¼, ¼, ¼) and without the program's default test that a top has only one unstable direction. Its energies are single points with a search for lower electronic states, on a shifted 2×2×2 mesh, with a smooth cutoff centred on 510 eV, and are extrapolated to no smearing. PBEsol and RPBE have the same structures, scaled to the host's volume in that functional, with no relaxation or search of their own, so a very low barrier can come out negative. They start from r²SCAN's state, or for a foreign guest from V to Ni afresh, with a moment on it.", "search": "The learned potential PET-MAD-S 1.6 tried 24 random vacancies, each with up to three of its nearest like atoms. 24 stayed open at both ends of a hop with a barrier, and each took its easiest such hop. r²SCAN ran 12 of them for the host's own atom, and these are among those that it confirmed. So they aren't a fair sample of all its sites, and probably favour that atom over a guest. A guest starts from that atom's band. The potential also relaxed three bowed paths for it, and r²SCAN ran the lowest that went another way, if that was about as low. Other neighbours' hops, and the vacancy's way back round the guest, weren't tried.", "definitions": "The substitution energy is that of exchanging a host atom for the guest, with both elements as reservoirs. It and the binding count from any lower state to which the host relaxed once its atom was put back (host_settled_by_eV). A vacancy's formation energy is against its own element too. The binding is positive where the guest makes the vacancy cheaper to form. The barrier is the path's top over its start. The activation over the host's own atom is the guest's barrier, less that atom's on the same hop and less the binding. An element's reference is its crystal, relaxed in each functional: double hexagonal close-packed La; body-centred cubic Mo. A rate is (kT/h) exp(−barrier/kT), with that prefactor assumed, for a guest that is already at the start. It ignores the hop back, and so is no rate of diffusion. Neighbours lie within 0.45 Å of the sum of the two covalent radii. Charges and volumes are Bader's, and are null where the program warned of unstable basins at or beside the guest, and for Be, whose charges proved erratic. Moments are Hirshfeld's, and in a host that is otherwise no magnet a small one on the cell alone may be an artefact. atoms_near lists those within 3.6 Å of the guest, by their x, y and z from it in Å. band is at the one k-point, and gives each image's distance of the guest from its start in Å, and its energy in eV. Of the other bands, an unfinished one was usually stopped as too high, so its top is no saddle, and one to no well ends under 0.05 eV below its top. band's_warnings are the program's own codes. estimated_change_at_a_relaxed_volume_eV comes from the pressures and the bulk modulus, and isn't included in any value.", "lab_check": "This sort of host hasn't been checked. In metallic glasses, changes between guests in the main method's mean activation over the host's own atom missed those in measured activation energies of diffusion by 105% of their size.", "known_errors": "Sites differ, and one guest's barriers in one host scatter by a median 60% of their mean. A missed path leaves a barrier too high. Twice as many bowed paths from another seed moved 48 barriers by a mean of 0.000 eV (0.0% of their mean size). Going from the one k-point to the mesh moved 1309 barriers of voids and vacancies by a mean of 0.05 eV (5% of their mean size), and a 3×3×3 mesh then moved 16 voids' barriers by a mean of 0.02 eV (1% of their mean size). VASP's r²SCAN, on the same structures, differed from 23 barriers by a mean of 0.005 eV (0.5% of their mean size). The test of a top's order left 13 voids' barriers unchanged, 12 of them in metallic glasses. Three more, in trial cells of nitrides, gave no comparison, as the repeat found a lower start. No larger cell was tried.", "the_host": {"cells": "3 periodic cells with no surface, chosen from four or five for a low energy and no strong Bragg peak, though so small a cell can be partly ordered or demixed. Learned potentials quenched them from the melt (NEP89, under 1 GPa, at about 400 K/ps; PET-MAD-S 1.6 at about 200 K/ps), with springs to keep hot anions from pairing. The learned PET-MAD-S 1.6 annealed each briefly and kept whichever of 430 or more local disturbances, swaps of unlike atoms among them, lowered it, and r²SCAN relaxed it to about zero stress. Such a glass can still settle further, and a deposited film can be more porous, less pure or crystalline.", "atoms_in_a_cell": {"Mo": 56, "N": 56}, "in_r²SCAN_without_spin": {"density_g_cm3": 7.95, "one_cell's_rough_bulk_modulus_GPa": 240, "states_at_the_Fermi_level_per_eV_and_atom": 0.39, "mean_Bader_charges_e": {"Mo": 1.4, "N": -1.4}}}, "over_the_hops": {"on_Mo_sites": {"substitution_energy_eV": {"count": 4, "mean": {"r²SCAN": -0.31, "PBEsol": -0.14, "RPBE": -0.24}, "r²SCAN's_range": [-0.72, 0.2], "r²SCAN's_standard_error": 0.19, "methods'_agreement_beyond_0.05_eV": {"on_each_member's_sign": {"agree": 3, "disagree": 0, "too_close_to_tell": 1}, "on_each_pair's_order": {"agree": 5, "disagree": 0, "too_close_to_tell": 1}}}, "binding_to_the_vacancy_eV": {"count": 3, "mean": {"r²SCAN": 1.9, "PBEsol": 1.73, "RPBE": 1.72}, "r²SCAN's_range": [1.41, 2.42], "r²SCAN's_standard_error": 0.29, "methods'_agreement_beyond_0.05_eV": {"on_each_member's_sign": {"agree": 3, "disagree": 0}, "on_each_pair's_order": {"agree": 3, "disagree": 0}}}, "barrier_eV": {"count": 1, "mean": {"r²SCAN": 0.2, "PBEsol": 0.12, "RPBE": 0.01}, "methods'_agreement_beyond_0.05_eV": {"on_each_member's_sign": {"agree": 0, "disagree": 0, "too_close_to_tell": 1}}}, "activation_over_the_host's_own_atom_eV": {"count": 1, "mean": {"r²SCAN": -2.17, "PBEsol": -2.16, "RPBE": -2.42}, "methods'_agreement_beyond_0.05_eV": {"on_each_member's_sign": {"agree": 1, "disagree": 0}}}}}, "hops": [{"hop": 1, "cell": 1, "between_sites_of": "Mo", "doubts": ["Some of these results are doubtful; see the notes after them."], "barrier_eV": {"r²SCAN": 0.2, "PBEsol": 0.12, "RPBE": 0.01}, "end_over_start_eV": {"r²SCAN": 0.1, "PBEsol": 0.04, "RPBE": -0.11}, "substitution_energy_eV": {"r²SCAN": 0.2, "PBEsol": 0.29, "RPBE": 0.34}, "binding_to_the_vacancy_eV": {"r²SCAN": 1.41, "PBEsol": 1.2, "RPBE": 1.31}, "activation_over_the_host's_own_atom_eV": {"r²SCAN": -2.17, "PBEsol": -2.16, "RPBE": -2.42}, "barrier_of_the_host's_own_atom_eV": {"r²SCAN": 0.97, "PBEsol": 1.08, "RPBE": 1.12}, "vacancy's_formation_energy_with_no_guest_eV": {"PBEsol": 2.92, "RPBE": 2.32}, "log10_of_the_hop's_rate_per_s": {"100 °C": {"r²SCAN": 10.1, "PBEsol": 11.2, "RPBE": 12.7, "spread": 2.6}, "400 °C": {"r²SCAN": 11.6, "PBEsol": 12.2, "RPBE": 13.1, "spread": 1.5}}, "in_r²SCAN": {"with_no_vacancy": {"distance_from_the_site_Å": 0.7, "neighbours": {"Mo": {"count": 12, "shortest_Å": 2.94, "mean_Å": 3.34}, "N": {"count": 7, "shortest_Å": 2.33, "mean_Å": 2.69}}, "charge_e": 1.61, "volume_Å³": 17.4, "moment_μB": 0.0}, "at_the_start": {"neighbours": {"Mo": {"count": 12, "shortest_Å": 2.83, "mean_Å": 3.36}, "N": {"count": 7, "shortest_Å": 2.4, "mean_Å": 2.67}}, "charge_e": 1.57, "volume_Å³": 17.6, "moment_μB": 0.0, "atoms_near": "N 1.16 1.70 -1.24; N -1.33 -1.98 -0.82; N 1.09 -1.90 1.33; N 0.88 1.72 1.81; N 1.89 -1.22 -1.43; N -1.91 1.37 -1.30; Mo 1.15 -0.19 2.58; Mo -2.72 -0.53 -0.97; Mo -0.51 1.47 -2.57; Mo 2.88 -1.21 0.52; N -2.78 0.96 1.26; Mo -1.82 -0.34 2.68; Mo 2.40 2.17 0.51; N -1.91 -2.03 1.73; Mo -0.60 -3.17 0.69; Mo 2.95 0.69 -1.69; Mo 1.00 -0.67 -3.27"}, "at_the_top": {"neighbours": {"Mo": {"count": 10, "shortest_Å": 3.05, "mean_Å": 3.21}, "N": {"count": 5, "shortest_Å": 2.41, "mean_Å": 2.48}}, "charge_e": 1.59, "volume_Å³": 17.9, "moment_μB": 0.0}, "moving_most_across_the_top": "Mo, 5.0 Å from the guest", "at_the_end": {"neighbours": {"Mo": {"count": 10, "shortest_Å": 3.02, "mean_Å": 3.22}, "N": {"count": 5, "shortest_Å": 2.35, "mean_Å": 2.47}}, "charge_e": 1.59, "volume_Å³": 18.0, "moment_μB": 0.0}, "jump_Å": 2.02, "neighbours_left_behind": 9, "other_atoms_that_moved_over_1_Å": [], "band": [[0.0, 0.0], [0.1, 0.07], [0.2, 0.03], [0.7, 0.14], [1.2, 0.2], [1.4, 0.01], [1.6, 0.06], [1.7, 0.18], [1.9, 0.27], [2.0, 0.19], [2.0, 0.25]], "band's_warnings": ["neb_end_point"], "moved_with_spin": false, "rise_in_the_cell's_pressure_from_start_to_top_GPa": 1.37, "estimated_change_at_a_relaxed_volume_eV": {"barrier": -0.06}}, "notes_on_the_results": {"doubts": ["The end lies under 0.05 eV below the top, on the band or in the single points, so the guest may fall straight back."]}}, {"hop": 2, "cell": 1, "between_sites_of": "Mo", "no_barrier": "From both sites the guest relaxed to within 1 Å of one place, so it makes no hop between them.", "doubts": ["Some of these results are doubtful; see the notes after them."], "substitution_energy_eV": {"r²SCAN": -0.3, "PBEsol": -0.05, "RPBE": -0.29}, "binding_to_the_vacancy_eV": {"r²SCAN": 2.42, "PBEsol": 2.18, "RPBE": 2.21}, "barrier_of_the_host's_own_atom_eV": {"r²SCAN": 1.17, "PBEsol": 1.1, "RPBE": 1.17}, "vacancy's_formation_energy_with_no_guest_eV": {"r²SCAN": 1.93, "PBEsol": 2.22, "RPBE": 1.52}, "in_r²SCAN": {"with_no_vacancy": {"distance_from_the_site_Å": 0.4, "neighbours": {"Mo": {"count": 11, "shortest_Å": 2.87, "mean_Å": 3.38}, "N": {"count": 7, "shortest_Å": 2.24, "mean_Å": 2.54}}, "charge_e": 1.7, "volume_Å³": 16.6, "moment_μB": 0.0}, "at_the_start": {"neighbours": {"Mo": {"count": 10, "shortest_Å": 3.16, "mean_Å": 3.51}, "N": {"count": 7, "shortest_Å": 2.34, "mean_Å": 2.54}}, "charge_e": 1.89, "volume_Å³": 18.0, "moment_μB": 0.0}}, "notes_on_the_results": {"doubts": ["At the start, a host atom lies over 1 Å from its place in the hop of the host's own atom."]}}, {"hop": 3, "cell": 2, "between_sites_of": "Mo", "no_barrier": "From both sites the guest relaxed to within 1 Å of one place, so it makes no hop between them.", "substitution_energy_eV": {"r²SCAN": -0.72, "PBEsol": -0.56, "RPBE": -0.69}, "binding_to_the_vacancy_eV": {"r²SCAN": 1.86, "PBEsol": 1.8, "RPBE": 1.66}, "barrier_of_the_host's_own_atom_eV": {"r²SCAN": 1.79, "PBEsol": 1.87, "RPBE": 1.65}, "vacancy's_formation_energy_with_no_guest_eV": {"r²SCAN": 1.06, "PBEsol": 1.34, "RPBE": 0.83}, "in_r²SCAN": {"with_no_vacancy": {"distance_from_the_site_Å": 0.4, "neighbours": {"Mo": {"count": 13, "shortest_Å": 2.91, "mean_Å": 3.32}, "N": {"count": 6, "shortest_Å": 2.37, "mean_Å": 2.63}}, "charge_e": 1.49, "volume_Å³": 17.4, "moment_μB": 0.0, "cell's_moment_μB": 0.6}, "at_the_start": {"neighbours": {"Mo": {"count": 11, "shortest_Å": 3.0, "mean_Å": 3.33}, "N": {"count": 7, "shortest_Å": 2.41, "mean_Å": 2.69}}, "charge_e": 1.65, "volume_Å³": 18.4, "moment_μB": 0.0, "atoms_near": "N -1.04 -2.14 0.39; N 0.77 -1.43 -1.84; N -0.66 2.50 0.00; N -0.97 0.81 -2.26; N 2.04 -1.43 0.79; N 1.52 0.99 2.37; Mo 1.12 2.63 0.91; Mo -2.68 -0.96 1.08; Mo 2.55 -1.62 -1.08; N -3.06 0.94 0.45; Mo -1.91 2.15 1.57; Mo -0.26 -3.07 -1.32; Mo 3.11 0.19 1.26; Mo -2.81 0.02 -1.84; Mo 0.54 -3.06 1.40; Mo -0.03 2.81 -1.96; Mo 2.91 1.52 -1.43; Mo -0.46 -1.06 -3.40"}}}, {"hop": 4, "cell": 3, "between_sites_of": "Mo", "no_barrier": "From both sites the guest relaxed to within 1 Å of one place, so it makes no hop between them.", "no_binding": "The guest's places with and without the vacancy are 1.2 Å apart, so the difference between two sites might count as binding.", "doubts": ["At the start, the guest lies over 1 Å from its place in the hop of the host's own atom."], "substitution_energy_eV": {"r²SCAN": -0.41, "PBEsol": -0.23, "RPBE": -0.33}, "barrier_of_the_host's_own_atom_eV": {"r²SCAN": 1.16, "PBEsol": 1.19, "RPBE": 1.07}, "vacancy's_formation_energy_with_no_guest_eV": {"PBEsol": 1.6, "RPBE": 0.71}, "in_r²SCAN": {"with_no_vacancy": {"distance_from_the_site_Å": 0.8, "neighbours": {"Mo": {"count": 11, "shortest_Å": 2.94, "mean_Å": 3.25}, "N": {"count": 7, "shortest_Å": 2.35, "mean_Å": 2.65}}, "charge_e": 1.59, "volume_Å³": 17.3, "moment_μB": 0.0}, "at_the_start": {"neighbours": {"Mo": {"count": 12, "shortest_Å": 3.23, "mean_Å": 3.53}, "N": {"count": 7, "shortest_Å": 2.27}}, "charge_e": 1.92, "volume_Å³": 18.6, "moment_μB": 0.0, "atoms_near": "N 0.09 -0.11 2.27; N 0.56 -1.76 -1.61; N -2.12 -0.83 -0.94; N 0.39 2.33 0.89; N 2.19 0.59 -1.33; N -0.82 1.25 -2.29; N 2.83 0.72 1.33; Mo -1.16 -1.24 -2.75; Mo 2.23 2.37 -0.13; Mo 1.09 -3.12 -0.28; Mo 1.45 1.37 2.78; Mo -2.73 1.06 -1.76; Mo 1.01 1.94 -2.64; N 0.89 -2.95 1.61; Mo -1.05 3.19 -1.09; N -1.13 -3.35 0.14; Mo 2.09 -0.82 -2.81; Mo 0.15 -1.91 3.04"}}}], "run_times": ["r²SCAN relaxations and elastic bands in our DFT code, for a hop into a vacancy, 8 runs (111 atoms): 17 to 77 s each on one H100.", "searches for lower electronic states, and single points in r²SCAN, PBEsol and RPBE, in our DFT code, 6 runs (111 to 112 atoms): 28 to 104 s each on one H200.", "a search for paths on the learned potential PET-MAD-S 1.6, 4 runs (111 atoms): 85 to 1,139 s each on 4 vCPUs (AMD EPYC).", "searches for lower electronic states, and single points in r²SCAN, PBEsol and RPBE, in our DFT code, 9 runs (111 to 112 atoms): 31 to 87 s each on one H100.", "r²SCAN relaxations in our DFT code, of a guest on the host's site, 4 runs (112 atoms): 229 to 476 s each on 8 vCPUs (AMD EPYC 9755, Intel Xeon).", "r²SCAN relaxation of an element's crystal in our DFT code, 2 runs (1 to 4 atoms): 9 to 338 s each on 8 vCPUs (AMD EPYC).", "PBEsol relaxation of an element's crystal in our DFT code, 2 runs (1 to 4 atoms): 7 to 19 s each on 8 vCPUs (AMD EPYC).", "RPBE relaxation of an element's crystal in our DFT code, 2 runs (1 to 4 atoms): 6 to 20 s each on 8 vCPUs (AMD EPYC)."]}